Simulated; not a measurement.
{"formula": "C7H6N4S", "space_group": "P-1", "property": "refractive index and optical absorption", "method": {"name": "r²SCAN+rVV10 by independent particles, moved to HSE06's gap, without excitons, local fields, phonons or spin–orbit coupling", "program": "dft", "known_error": "In our tests on three crystals of molecules or rare-gas atoms the refractive index was 6 to 9% too high, partly because their relaxed cells are denser than the measured ones."}, "notes": ["Local fields, which are strong in a molecule or a molecular ion, would lower the index most along its bonds, and can halve the birefringence.", "The onsets rest on HSE06's gap, which is too narrow in such crystals, and leave out excitons, which lower a real edge and so take back much of that error, or reverse it. In our two tests, that gap lay 0.3 and 0.4 eV above the measured edge of absorption.", "Coordinates of k are in the reciprocal axes of the conventional cell.", "The remaining notes are on the crystal's structure and ground state.", "In a crystal of molecules, the gap in r²SCAN+rVV10 was typically 35 to 45% narrower than by G₀W₀ in our tests."], "values": {"refractive_index_at_long_wavelengths": 1.91, "electronic_permittivity": 3.65, "refractive_index_at_589_nm": 2.03, "refractive_index_at_589_nm_by_polarisation": {"at 31° from a": 1.56, "at 13° from b": 2.07, "at 24° from c": 2.39}, "birefringence_at_long_wavelengths": 0.636, "birefringence_at_589_nm": 0.822, "abbe_number": 6.7, "onset_of_direct_absorption_at_1_per_μm_eV": 2.88, "onset_above_band_gap_eV": 0.04, "onset_of_direct_absorption_at_10_per_μm_eV": 2.92, "direct_absorption_at_589_nm_per_μm": 0, "efficiency_of_an_ideal_solar_cell_0.5_μm_thick_by_direct_absorption_percent": 5.7}, "structure": {"cell": {"a": 3.784, "b": 8.569, "c": 11.742, "alpha": 86.89, "beta": 89.66, "gamma": 83.25}, "sites": [["C", "2i", 0.0303, 0.249, 0.2408], ["C", "2i", 0.06, 0.6794, 0.6548], ["C", "2i", 0.0564, 0.0316, 0.8261], ["C", "2i", 0.0744, 0.9047, 0.7444], ["C", "2i", 0.1766, 0.3571, 0.1673], ["C", "2i", 0.3184, 0.3351, 0.0583], ["C", "2i", 0.3461, 0.7699, 0.472], ["H", "2i", 0.2175, 0.9245, 0.1527], ["H", "2i", 0.129, 0.7753, 0.4106], ["H", "2i", 0.186, 0.1303, 0.7905], ["H", "2i", 0.1898, 0.9892, 0.9062], ["H", "2i", 0.5013, 0.867, 0.452], ["H", "2i", 0.4867, 0.3425, 0.5318], ["N", "2i", 0.003, 0.4677, 0.357], ["N", "2i", 0.2064, 0.7864, 0.5861], ["N", "2i", 0.2135, 0.9222, 0.6412], ["N", "2i", 0.4435, 0.3145, 0.9692], ["S", "2i", 0.1757, 0.5296, 0.2375]], "relaxed_in": "r²SCAN+rVV10", "starting_structure": "a measured one from the Crystallography Open Database"}, "ground_state": {"method": "r²SCAN+rVV10", "program": "dft", "energy_above_hull_meV_per_atom": 306, "magnetic_order": "none"}, "notes_on_the_results": {"notes": ["Every transition is moved up by 0.71 eV, which makes the least direct gap 2.88 eV, as in HSE06. The band gap in HSE06 is 2.85 eV, and without phonons nothing is absorbed between the two.", "The transition across r²SCAN+rVV10's least direct gap, at a point near k = (0.06, 0.03, −0.32), is weak: its Kane energy 2|p|²/m is 0.21 eV, as a mean over polarisations. The first transition at that point whose mean Kane energy is 1 eV or more lies 1.31 eV higher. But absorption is strong just above that gap, so the transition across the least direct gap doesn't describe the edge.", "Some polarisation reaches 1 per μm at 2.88 eV, and each has done so by 4.42 eV. But they don't all reach it at once until 4.68 eV.", "Up to 10 eV, the mean ε₂, smoothed by 0.1 eV, has 6 peaks, of which the lowest in energy and the most prominent are 2.7 at 3.1 eV, 6.1 at 4.2 eV, 3.4 at 6.9 eV and 4.4 at 8.0 eV.", "Sunlight (AM1.5G) offers 2.8 mA/cm² above the band gap of 2.85 eV, of which a film 500 nm thick on a mirror, with no reflection at its front, absorbs 2.4. With only the radiative loss of a perfect absorber with that gap, a film's efficiency would be 5.7%.", "The remaining notes are on the crystal's structure and ground state.", "Its volume ends 6% smaller and its cell's c ends 6% shorter than in the measured structure from which it began. The calculation leaves out thermal and zero-point expansion."]}, "run_times": {"this_property": ["HSE06 single point with band energies (36 atoms, 24 k-points, bands at 6 k-points): 35 s on 16 vCPUs (Intel Xeon).", "r²SCAN+rVV10 single point with independent-particle optics (36 atoms, 48 k-points, 24-point k-mesh for the optics, 150 bands, k·p interpolation between the k-points): 39 s on 16 vCPUs (Intel Xeon).", "r²SCAN+rVV10 single point with independent-particle optics (36 atoms, 48 k-points, 1 k-point for the optics, 48 empty bands): 16 s on 16 vCPUs (Intel Xeon).", "Together these used 24 vCPU-minutes."]}}